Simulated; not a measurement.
{"reaction": "MgPh2 → MgPh + Ph", "what": "Loss of Ph from diphenylmagnesium as a radical, in the gas", "ligands": {"Ph": "phenyl"}, "about": "Each species is calculated as one uncharged molecule in vacuum, in its lowest form found, whatever its form in a real solid, liquid or vapour. Molecules are chosen to fill series, and some have never been made.", "series": ["Loss of Ph from MPh2 as a radical, in the gas", "Loss of X from MgX2 as a radical, in the gas", "Loss of Ph from MgPhZ as a radical, in the gas"], "method": {"program": "The DFT code, in Gaussian basis sets, with all electrons and scalar relativity (X2C).", "structures": "Shapes, conformers and spins were searched with the learned potential OrbMol-v2. The lowest few of each spin were then relaxed in PBE0-D3(BJ), which also gave the harmonic vibrations. That used x2c-TZVPPall on C and H, and the energies' basis on other atoms.", "energies": "Single points on those structures, each with a search for lower electronic states, in x2c-TZVPPall (quadruple zeta from K on) with added diffuse functions, and with no counterpoise correction. Open shells are unrestricted, and so is a singlet where that lowers it. Each species has the spin that is lowest in ωB97M-V, which is the main method. ωB97M(2) is a double hybrid.", "CCSD(T)": "On restricted Hartree–Fock orbitals, in x2c-TZVPPall, plus MP2's change on going to x2c-QZVPPall with added diffuse functions. Hf to Hg instead have cc-pwCVTZ-PP and cc-pwCVQZ-PP, with core potentials. The valence is correlated, with any shells just under it, and the rest is frozen. It isn't extrapolated to a complete basis.", "thermal_terms": "An ideal gas at 1 bar, of rigid rotors with PBE0-D3(BJ)'s unscaled harmonic vibrations. The entropy of modes under about 100 cm⁻¹ is damped by Grimme's formula. Only one conformer counts, so entropies and free energies of floppy molecules are rough. All the methods share these terms, and the spin–orbit shift.", "charges_and_bond_orders": "Intrinsic charges and spin populations come from the DFT code's own form of intrinsic atomic orbitals, and bond orders are Wiberg–Mayer indices in similar orbitals.", "spin_orbit_coupling": "Only degenerate radicals' first-order lowering is counted, from their PBE0 orbitals, or for a free atom from the DFT code's built-in PBE atom."}, "check_against_measurements": "This reaction counts as unchecked, as the check had too few cases like it. On 36 measured main-group bond enthalpies (nearly all to H, halogens or alkyls, and none of them to Ga or In), ωB97M-V is off by a mean of 10 kJ/mol (3.1%), and passes the marks that were set beforehand.", "check_of_the_search": "Of 139 random reactions that were searched again, with 2.5 times the effort and other random starts, 0 of 263 species and 2 of 32 saddles came out over 4 kJ/mol lower. The largest fall in a barrier was 41 kJ/mol (13%). The reaction enthalpies moved by a mean of 0.1 kJ/mol (0.04%). That leaves out 1 whose repeat hadn't ended.", "products_less_reactants": {"enthalpy_at_298_K_kJ_per_mol": {"ωB97M-V": 310.5, "PBE0-D3(BJ)": 283.4, "r²SCAN-D4": 270.3, "ωB97M(2)": 303.6, "CCSD(T)": 306.9}, "agreement": "The 5 values agree on its sign. They span 40 kJ/mol, or 13% of ωB97M-V's.", "its_parts_kJ_per_mol": {"ωB97M-V electronic energy": 318.3, "spin–orbit shift": 0.0, "PBE0-D3(BJ) zero-point energy": -6.6, "heating to 298 K": -1.2}, "PBE0-D3(BJ)_entropy_at_298_K_J_per_mol_K": 168, "ωB97M-V_Gibbs_energy_at_1_bar_kJ_per_mol": {"298 K": 260, "500 K": 223, "700 K": 187}, "D3(BJ)_dispersion's_part_of_PBE0's_value_kJ_per_mol": 5.1}, "the_broken_bond_in_PBE0-D3(BJ)": {"ligand": "Ph", "distances_Å": {"Mg–C": 2.079}, "bond_order": 0.45, "relaxed_force_constant_N_per_m": 170, "ligand's_intrinsic_charge_e": -0.7, "ligand's_Bader_charge_e": -0.79, "electronic_energy_to_part_the_unrelaxed_fragments_kJ_per_mol": 311, "their_relaxation_afterwards_kJ_per_mol": {"the rest": -1, "the ligand": -20}}, "ceilings_on_the_rate": {"method": "A rough ceiling, as no path was searched: the equilibrium constant, times the rate at which the two products would rejoin if every collision of hard spheres 5 Å across did so, and at most kT/h. A barrier to rejoining, a change of spin or the need to line up makes the real rate lower, perhaps by powers of ten. It's the forward rate alone, in the high-pressure limit, so a small molecule at a reactor's pressure can be far slower, and a surface far faster. The rates aren't checked against measurements, and an error of 10 kJ/mol changes one 8-fold at 300 °C. The methods share their entropies, whose error can be tenfold too, and isn't in the spread.", "200 °C": {"log10_of_the_rate_per_s": {"ωB97M-V": -15.5, "PBE0-D3(BJ)": -12.5, "r²SCAN-D4": -11.0, "ωB97M(2)": -14.7, "CCSD(T)": -15.1}, "spread_across_methods_in_powers_of_ten": 4.4, "in_ωB97M-V": {"set_by": "the products' parting", "ΔH_kJ_per_mol": 308, "log10_of_the_prefactor_of_exp(−ΔH/RT)_per_s": 18.6}}, "300 °C": {"log10_of_the_rate_per_s": {"ωB97M-V": -9.4, "PBE0-D3(BJ)": -7.0, "r²SCAN-D4": -5.8, "ωB97M(2)": -8.8, "CCSD(T)": -9.1}, "spread_across_methods_in_powers_of_ten": 3.7, "in_ωB97M-V": {"set_by": "the products' parting", "ΔH_kJ_per_mol": 307, "log10_of_the_prefactor_of_exp(−ΔH/RT)_per_s": 18.6}}, "400 °C": {"log10_of_the_rate_per_s": {"ωB97M-V": -5.2, "PBE0-D3(BJ)": -3.1, "r²SCAN-D4": -2.1, "ωB97M(2)": -4.7, "CCSD(T)": -4.9}, "spread_across_methods_in_powers_of_ten": 3.1, "in_ωB97M-V": {"set_by": "the products' parting", "ΔH_kJ_per_mol": 306, "log10_of_the_prefactor_of_exp(−ΔH/RT)_per_s": 18.5}}}, "species": [{"species": "MgPh2", "name": "diphenylmagnesium", "formula": "C12H10Mg", "spin": "singlet", "starts_relaxed": {"by the learned potential": 32, "by DFT, until clearly higher": 1}, "in_PBE0-D3(BJ)": {"bonds_to_the_centre": [{"ligand": "Ph", "count": 2, "distances_Å": {"Mg–C": 2.079}, "bond_order": 0.45, "relaxed_force_constant_N_per_m": 170, "ligand's_intrinsic_charge_e": -0.7}], "angles_degrees": {"C–Mg–C": [180]}, "centre's_charge_e": {"intrinsic": 1.41, "Bader": 1.58}, "dipole_moment_D": 0.01, "highest_filled_level_eV": -6.78, "orbital_gap_eV": 5.98, "zero_point_energy_kJ_per_mol": 472.3, "entropy_at_298_K_J_per_mol_K": 450, "strongest_harmonic_infrared_bands_[cm⁻¹,km/mol]": [[441, 116], [721, 116], [3136, 67], [3187, 70], [3204, 56]], "atoms_Å": "Mg 0.000 0.000 0.000; C -2.876 1.037 0.203; C -4.138 1.410 -0.239; C -4.455 1.316 -1.586; C -3.503 0.849 -2.480; C -2.245 0.480 -2.023; C -1.887 0.560 -0.669; H -2.669 1.128 1.267; H -4.876 1.773 0.468; H -5.439 1.605 -1.937; H -3.742 0.773 -3.535; H -1.530 0.118 -2.758; C 3.050 0.098 0.248; C 4.315 -0.278 0.683; C 4.457 -1.344 1.559; C 3.330 -2.026 1.992; C 2.072 -1.639 1.547; C 1.887 -0.567 0.662; H 2.985 0.939 -0.438; H 5.190 0.261 0.339; H 5.440 -1.641 1.903; H 3.431 -2.860 2.677; H 1.216 -2.202 1.911"}}, {"species": "MgPh", "name": "phenylmagnesium", "formula": "C6H5Mg", "spin": "doublet", "⟨S²⟩_in_ωB97M-V": 0.754, "starts_relaxed": {"by the learned potential": 16, "by DFT, until clearly higher": 1}, "in_PBE0-D3(BJ)": {"bonds_to_the_centre": [{"ligand": "Ph", "count": 1, "distances_Å": {"Mg–C": 2.112}, "bond_order": 0.47, "relaxed_force_constant_N_per_m": 144, "ligand's_intrinsic_charge_e": -0.73}], "centre's_charge_e": {"intrinsic": 0.73, "Bader": 0.76}, "centre's_intrinsic_spin_population": 0.73, "dipole_moment_D": 1.16, "highest_filled_level_eV": -4.95, "orbital_gap_eV": 2.72, "zero_point_energy_kJ_per_mol": 235.1, "entropy_at_298_K_J_per_mol_K": 330, "strongest_harmonic_infrared_bands_[cm⁻¹,km/mol]": [[333, 26], [720, 56], [3137, 29], [3185, 36], [3203, 31]], "atoms_Å": "Mg 0.000 0.000 0.000; C 0.460 2.354 -1.935; C 0.623 3.005 -3.151; C 0.580 2.282 -4.334; C 0.375 0.911 -4.291; C 0.214 0.272 -3.068; C 0.251 0.973 -1.857; H 0.499 2.954 -1.029; H 0.783 4.077 -3.176; H 0.707 2.785 -5.285; H 0.341 0.339 -5.212; H 0.055 -0.804 -3.075"}}, {"species": "Ph", "name": "phenyl radical", "formula": "C6H5", "smiles": "[c]1ccccc1", "spin": "doublet", "⟨S²⟩_in_ωB97M-V": 0.759}], "run_times": ["search over shapes, conformers and spins, with the learned potential OrbMol-v2, 3 runs (11 to 23 atoms): 14 to 90 s each on 4 vCPUs (AMD EPYC).", "PBE0-D3(BJ) relaxations and vibrations, in the DFT code (23 atoms): 170 s on 8 vCPUs (AMD EPYC).", "single points in four functionals, with PBE0's charges and bond orders, in the DFT code (23 atoms): 148 s on 8 vCPUs (AMD EPYC).", "PBE0-D3(BJ) relaxations and vibrations, in the DFT code, 2 runs (11 to 12 atoms): 28 to 147 s each on 4 vCPUs (AMD EPYC).", "single points in four functionals, with PBE0's charges and bond orders, in the DFT code, 2 runs (11 to 12 atoms): 41 to 116 s each on 4 vCPUs (AMD EPYC).", "CCSD(T) in a triple-zeta basis, and MP2 in a quadruple-zeta one, in the DFT code (23 atoms): 39 s on one H200.", "CCSD(T) in a triple-zeta basis, and MP2 in a quadruple-zeta one, in the DFT code, 2 runs (11 to 12 atoms): 76 to 429 s each on 16 vCPUs (AMD EPYC).", "PBE0-D3(BJ) single points of the two unrelaxed fragments, in the DFT code (12 atoms): 7 s on 8 vCPUs (AMD EPYC)."]}